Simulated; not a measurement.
{"formula": "CaLa2Y2", "space_group": "R-3m", "property": "orbital make-up of the electronic states", "method": {"name": "r²SCAN, with Löwdin's projections of the states", "program": "our DFT code", "known_error": "In our tests on 61 crystals, our DFT code and VASP agreed within 0.05 eV on a centre and 1 point on a share nine times in ten, but another choice of orbitals often changes a share by 10 to 60% of itself, and typically moves a centre by 0.1 eV, or by 0.3 for an early metal's d and 0.7 for a metal's p."}, "notes": ["Our DFT code projects the states on free atoms' orbitals, made orthogonal by Löwdin's method, and our own script averages over energy, so counts and shares are approximate.", "The remaining notes are on the crystal's structure and ground state.", "r²SCAN can give a metal moments that are too large, or that the real one lacks, and can choose the wrong order."], "values": {"filled_shells": null, "shares_at_the_fermi_level_percent": null}, "structure": {"cell": {"a": 3.732, "c": 46.362}, "sites": [["Ca", "3a", 0, 0, 0], ["La", "6c", 0, 0, 0.4041], ["Y", "6c", 0, 0, 0.1984]], "relaxed_in": "r²SCAN", "starting_structure": "a calculated one from the Alexandria database"}, "ground_state": {"method": "r²SCAN", "program": "our DFT code", "energy_above_hull_meV_per_atom": 27, "magnetic_order": "antiferromagnetic"}, "notes_on_the_results": {"notes": ["A run for this analysis departs from the ground state's: the energy differs by over 25 meV per atom. So one of the two isn't converged, or they are in different states. For that reason its figures, which follow, don't count as the crystal's values. Filled states per atom, of the shells that this analysis covers, with their centre, and in brackets their mean energies around the 10% and the 90% mark: La 5d, 2.5 electrons at −0.84 eV (−1.70 to −0.17); La 4f, 0.1 electrons at −0.47 eV (−1.20 to −0.07); Y 4d, 1.9 electrons at −0.78 eV (−1.79 to −0.17). Energies are from the Fermi level, and states are counted down to −12 eV, or −17 for La 5d and Y 4d. A shell may have gaps between its marks, and a little weight in a distant band can pull either one far out. The d shells of La and Y are wide enough to take in part of their neighbours' states, so their counts can be too high. The f shell of La is empty in the free atom, so what is counted in it is mixed in from other states, and depends much on the projection.", "A run for this analysis departs from the ground state's: the energy differs by over 25 meV per atom. So one of the two isn't converged, or they are in different states. For that reason its figures, which follow, don't count as the crystal's values. States at the Fermi level, per eV and per atom of each element: Ca 3d 0.680, La 5d 1.184, La 4f 0.102 and Y 4d 1.037. So the states there are 11% Ca 3d, 39% La 5d, 3% La 4f, 34% Y 4d and 13% in other orbitals. The d shells of Ca, La and Y are wide enough to take in part of their neighbours' states, so their shares can be too high. The f shell of La is empty in the free atom, so its share depends much on the projection. All the states, of both spins, per eV and atom: 1.224 at the Fermi level. Below it they average 1.318 over 0.3 eV and 1.288 over 1.5 eV, and above it 1.383 and 1.746. Within 1.5 eV of the Fermi level, and averaged over about 0.1 eV, that density is highest (2.17) at +1.10 eV. It is lowest (1.01) at −1.10 eV."]}, "run_times": {"this_property": ["Our DFT code, r²SCAN single point with density of states, 8 runs (5 atoms, 20×20×20 k-mesh for the density of states, spin-polarised): from 4.4 min (11×11×11 k-mesh) to 15 min (17×17×17 k-mesh) on 16 vCPUs, summing to 68 min.", "Of these, the runs added for the analysis of the shells (methods run: r²SCAN) used 8.5 vCPU-hours.", "Of these, the runs added for the analysis of the Fermi level (methods run: r²SCAN) used 9.8 vCPU-hours.", "A calculation may also rest on runs that weren't added for it."]}}